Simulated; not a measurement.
{"formula": "Ag2Au", "space_group": "Cmcm", "property": "plasma frequency and Fermi velocity", "method": {"name": "r²SCAN", "program": "The DFT code and BoltzTraP2 26.3.1", "known_error": "In our tests on 28 metals, its plasma frequencies missed the measured ones by 13% in the median and were mostly too high, most of all in the magnets Fe and FeSn, at 1.7 and 2.6 times the measured."}, "notes": ["BoltzTraP2 interpolated the bands from 823 irreducible k-points. The sums over the Fermi surface are at 300 K, without spin–orbit coupling. The plasma frequency is Drude's, unscreened. All electrons are taken to have one mean free path λ, which isn't calculated. Correlations that make electrons heavier are left out."], "values": {"plasma_frequency_eV": 7.93, "rms_fermi_velocity_1e5_m_per_s": 12.7, "resistivity_times_mean_free_path_1e-16_ohm_m2": 10.2, "lowest_plasma_frequency_eV": 7.87, "highest_plasma_frequency_eV": 8.03, "resistivity_times_mean_free_path_along_best_axis_1e-16_ohm_m2": 10.0, "resistivity_times_mean_free_path_along_worst_axis_1e-16_ohm_m2": 10.3}, "structure": {"cell": {"a": 8.68, "b": 5.026, "c": 4.786}, "sites": [["Ag", "8g", 0.1663, 0.1661, 0.25], ["Au", "4c", 0, 0.6653, 0.25]], "relaxed_in": "r²SCAN", "starting_structure": "a calculated one from the Alexandria database"}, "ground_state": {"method": "r²SCAN", "program": "dft", "energy_above_hull_meV_per_atom": 7, "magnetic_order": "none"}, "notes_on_the_results": {"notes": ["The plasma frequency is 8.03 eV along c, 7.88 along b and 7.87 along a, with a root mean square of 7.93. On their own k-mesh, these sums have 0.26 states per eV and atom at the Fermi level.", "The resistivity times λ is 10.0 × 10⁻¹⁶ Ω m² along c, 10.2 along a and 10.3 along b, with a harmonic mean of 10.2.", "The remaining notes are on the crystal's structure and ground state.", "Another structure of this formula, one from Alexandria in space group Immm, lies 6 meV per atom below the crystal."]}, "run_times": {"this_property": ["r²SCAN single point with band energies (6 atoms, 384 k-points, bands at 120 k-points): 10 s on 4 vCPUs (AMD EPYC).", "r²SCAN single point with band energies, 4 runs (6 atoms, 384 k-points): from 7 s (bands at 323 k-points) to 14 s (bands at 823 k-points) on 16 vCPUs (Intel Xeon), summing to 42 s.", "BoltzTraP2, band interpolation and Boltzmann transport, 3 runs (6 atoms, 5 bands): from 7 s (120 irreducible k-points) to 12 s (823 irreducible k-points) on 4 vCPUs (AMD EPYC), summing to 26 s.", "Together these used 14 vCPU-minutes."]}}